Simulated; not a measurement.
{"material": "amorphous Nb₀.₆Si₀.₄O₂.₃ on 4H-SiC", "family": "amorphous insulators on GaN and silicon carbide", "design": {"channel": "4H-SiC", "host": "Nb", "guest": "Si", "share": 0.4, "nitrogen": 0}, "what": "one cell of amorphous Nb₀.₆Si₀.₄O₂.₃", "formula": "Nb18O69Si12", "method": "Quenched from the melt with the learned potential PET-MAD, which also gave the vibrations, and relaxed with its cell in r²SCAN (our DFT code). The gap with vibrations is from one snapshot, so its difference from the gap at rest is noisy. A gap is at Γ. It passes over one filled level for every 20 anions, and up to as many empty ones that are spread over fewer than ten atoms. The number of empty levels that are passed over is 3 in r²SCAN, 3 in HSE06, and in dielectric-dependent PBE0 3 at rest and 2 in the snapshot. So those four gaps may not all end on the same level. With 2 empty levels passed over in each, and the same filled ones, the gaps would be 3.81, 4.90, 6.30 and 5.81 eV. Our DFT code is version 0.2.0, and VASP is version 6.6.1, in our patched build r10. PET-MAD gives forces in two ways, as the gradient of its energy and by a quicker direct prediction, which needn't agree with it. This cell was quenched with the gradient, and the glasses in the method's own check against measurements with the direct forces. The optical permittivity is from r²SCAN in VASP.", "check_against_measurements": {"summary": "Barriers for holes were compared with 18 photoemission values from three groups, mostly of simple oxides on GaN. A change of insulator within one group's values was 0.63 eV off, against 1.03 eV for predicting no change, but among the metal oxides alone it was hardly better than predicting no change. Barriers for electrons failed the same check (1.6 eV off, no better than no change), and oxynitrides, the interface's own dipole and the other properties are unchecked.", "properties": {"barrier for holes": {"bar": "missed, with an error in a change of 0.63 eV, where 0.5 was allowed and predicting no change gives 1.03", "least_change_taken_as_resolved": "0.65 eV"}}, "failed": {"barrier for electrons": "an error in a change of 1.63 eV, against a bar of 0.50 and 1.60 for predicting no change"}}, "known_limit": "Against 12 measured cases on GaN and SiC, ten of this method's conduction edges were within about 0.8 eV, as often high as low. MgO's was about 3 eV too low, and that of an oxide of Al and Ti 1.5 eV too high. So a change in the barrier for electrons between insulators was no better than predicting none.", "caveats": ["By our own rule, a cell is partly crystallised if its cations' strongest Bragg peak is over half a perfect crystal's. Glassy ones have 0.15 to 0.4 of it, and some lie between.", "The hybrid's gaps of these glasses can miss those of real films by about 2 eV either way. Silica's is 9.9 eV against a measured 8.9 (Afanas'ev and Stesmans, 2000), and MgO's barriers on GaN are 2.3 eV for holes and 0.1 for electrons, against a measured 1.2 and 2.8 (Supardan and colleagues, 2019)."], "quench_ps": 13.8, "partly_crystallised": false, "density_g_cm3": 3.063, "optical_permittivity_zz": 3.162, "gap_ev": {"r2scan": 3.899, "hse06": 4.991, "dielectric_dependent_pbe0": 6.389, "dielectric_dependent_pbe0_with_vibrations": 5.814}, "cations": {"Nb": {"anions_around": 5.333, "median_bond_angstrom": 1.929}, "Si": {"anions_around": 4.0, "median_bond_angstrom": 1.622}}, "largest_force_left_ev_angstrom": 0.054, "structure_from_learned_potential": {"lattice_angstrom": [[11.97, 0.0, 0.0], [0.0, 11.97, 0.0], [0.0, 0.0, 11.97]], "sites_fractional": [["O", 0.8565, 0.6037, 0.6504], ["Nb", 0.2041, 0.8291, 0.3777], ["Nb", 0.6361, 0.857, 0.5639], ["Nb", 0.0261, 0.0425, 0.994], ["O", 0.4813, 0.8323, 0.048], ["O", 0.7156, 0.0799, 0.7265], ["O", 0.0799, 0.7514, 0.4426], ["Nb", 0.5712, 0.7367, 0.1423], ["Nb", 0.8158, 0.8771, 0.3189], ["O", 0.7864, 0.595, 0.0038], ["O", 0.8736, 0.058, 0.0308], ["O", 0.9048, 0.3199, 0.3727], ["Nb", 0.0382, 0.9373, 0.7661], ["Si", 0.149, 0.2948, 0.0087], ["O", 0.4455, 0.1903, 0.988], ["O", 0.5414, 0.1977, 0.7631], ["O", 0.7367, 0.7553, 0.1617], ["O", 0.3875, 0.0208, 0.6669], ["Si", 0.8526, 0.7286, 0.7028], ["O", 0.0365, 0.2161, 0.0242], ["Si", 0.2677, 0.9968, 0.6037], ["Nb", 0.8601, 0.6528, 0.1303], ["O", 0.7374, 0.3056, 0.6838], ["O", 0.6733, 0.5048, 0.8172], ["O", 0.2309, 0.1193, 0.5579], ["O", 0.0107, 0.8979, 0.9201], ["O", 0.5781, 0.5595, 0.3552], ["O", 0.0661, 0.5676, 0.3162], ["O", 0.0789, 0.0768, 0.852], ["Nb", 0.8497, 0.3523, 0.2279], ["O", 0.1992, 0.5733, 0.1411], ["O", 0.5486, 0.6058, 0.0924], ["Si", 0.8552, 0.5319, 0.5373], ["O", 0.3541, 0.3189, 0.5321], ["O", 0.7084, 0.3876, 0.2956], ["O", 0.8937, 0.2307, 0.8304], ["O", 0.6932, 0.8407, 0.4071], ["Nb", 0.1452, 0.4504, 0.2333], ["O", 0.8485, 0.3604, 0.0532], ["O", 0.2535, 0.1599, 0.3399], ["O", 0.2401, 0.2203, 0.9423], ["O", 0.4177, 0.5314, 0.5053], ["Si", 0.9987, 0.6702, 0.3701], ["O", 0.9345, 0.0291, 0.6963], ["O", 0.5574, 0.3679, 0.4586], ["O", 0.7716, 0.8058, 0.626], ["Nb", 0.5395, 0.0352, 0.7053], ["O", 0.5027, 0.4073, 0.6697], ["O", 0.2032, 0.3476, 0.1184], ["Nb", 0.4617, 0.6594, 0.4154], ["O", 0.6521, 0.2988, 0.9091], ["O", 0.8195, 0.1998, 0.1959], ["Si", 0.7806, 0.5691, 0.8702], ["O", 0.0875, 0.391, 0.9314], ["O", 0.5044, 0.7454, 0.2818], ["O", 0.2744, 0.9045, 0.5053], ["O", 0.117, 0.0084, 0.1147], ["O", 0.7337, 0.4904, 0.496], ["O", 0.7982, 0.6955, 0.8228], ["Nb", 0.2304, 0.2502, 0.462], ["O", 0.3647, 0.7945, 0.8369], ["O", 0.2216, 0.7653, 0.0288], ["O", 0.5232, 0.7506, 0.5251], ["O", 0.3151, 0.9192, 0.265], ["O", 0.6018, 0.0104, 0.5527], ["Si", 0.1468, 0.6969, 0.1207], ["Si", 0.4569, 0.4071, 0.5415], ["Si", 0.3235, 0.1312, 1.0], ["O", 0.3155, 0.0072, 0.9452], ["O", 0.124, 0.9667, 0.3451], ["Nb", 0.345, 0.8485, 0.9666], ["O", 0.5549, 0.0153, 0.8681], ["O", 0.8489, 0.5297, 0.2122], ["Nb", 0.6232, 0.359, 0.7627], ["O", 0.5709, 0.8777, 0.7081], ["Nb", 0.9335, 0.3491, 0.9293], ["O", 0.8956, 0.9509, 0.4105], ["Nb", 0.582, 0.1557, 0.9305], ["O", 0.1773, 0.9443, 0.6934], ["O", 0.0124, 0.6803, 0.0849], ["Nb", 0.8386, 0.1592, 0.6991], ["O", 0.9683, 0.7974, 0.7179], ["O", 0.3062, 0.1208, 0.1309], ["O", 0.9325, 0.4241, 0.5625], ["O", 0.7699, 0.9849, 0.2089], ["O", 0.8833, 0.4777, 0.8538], ["O", 0.9026, 0.6171, 0.4466], ["Si", 0.9508, 0.3073, 0.4973], ["O", 0.9192, 0.7452, 0.2818], ["O", 0.0825, 0.2808, 0.504], ["O", 0.8849, 0.2045, 0.5554], ["Si", 0.782, 0.09, 0.1263], ["Si", 0.6463, 0.4516, 0.3979], ["Nb", 0.2236, 0.0351, 0.241], ["O", 0.3161, 0.7064, 0.3896], ["O", 0.1513, 0.7682, 0.2346], ["O", 0.668, 0.1133, 0.0573], ["O", 0.0078, 0.3839, 0.2014], ["O", 0.2173, 0.3822, 0.353]]}, "structure_after_r2scan": {"lattice_angstrom": [[11.624, -0.477, -0.193], [-0.477, 11.566, -0.097], [-0.193, -0.097, 12.58]], "sites_fractional": [["O", 0.8568, 0.5823, 0.6498], ["Nb", 0.2149, 0.8442, 0.3713], ["Nb", 0.6814, 0.878, 0.5635], ["Nb", 0.0224, 0.0223, 0.0066], ["O", 0.4887, 0.8449, 0.0376], ["O", 0.6931, 0.0854, 0.7968], ["O", 0.0841, 0.7628, 0.4325], ["Nb", 0.5774, 0.7567, 0.1334], ["Nb", 0.8113, 0.8726, 0.289], ["O", 0.7797, 0.5941, 0.0063], ["O", 0.8692, 0.0097, 0.0573], ["O", 0.8556, 0.2801, 0.3839], ["Nb", 0.0392, 0.9437, 0.7737], ["Si", 0.1342, 0.292, 0.022], ["O", 0.4603, 0.2022, 0.9769], ["O", 0.5258, 0.2129, 0.7698], ["O", 0.751, 0.7548, 0.1579], ["O", 0.3954, 0.0293, 0.6534], ["Si", 0.8616, 0.7082, 0.7081], ["O", 0.0203, 0.1979, 0.0256], ["Si", 0.2659, 0.0084, 0.5998], ["Nb", 0.863, 0.6389, 0.1333], ["O", 0.7322, 0.2917, 0.6804], ["O", 0.6555, 0.4992, 0.8291], ["O", 0.2331, 0.1304, 0.5492], ["O", 0.0196, 0.8837, 0.9209], ["O", 0.5877, 0.5715, 0.3487], ["O", 0.0579, 0.567, 0.3189], ["O", 0.0666, 0.0766, 0.8637], ["Nb", 0.8321, 0.3283, 0.2386], ["O", 0.2031, 0.5735, 0.1567], ["O", 0.5399, 0.6174, 0.0935], ["Si", 0.8544, 0.5215, 0.5331], ["O", 0.3316, 0.3557, 0.5426], ["O", 0.6874, 0.3777, 0.2905], ["O", 0.8941, 0.2186, 0.821], ["O", 0.7617, 0.8866, 0.4319], ["Nb", 0.1395, 0.4497, 0.2459], ["O", 0.8454, 0.3395, 0.0653], ["O", 0.2802, 0.1828, 0.3406], ["O", 0.239, 0.2366, 0.9635], ["O", 0.4389, 0.5642, 0.5051], ["Si", 0.9939, 0.6695, 0.3715], ["O", 0.9072, 0.0073, 0.7133], ["O", 0.5264, 0.3744, 0.4392], ["O", 0.7765, 0.7849, 0.6361], ["Nb", 0.5396, 0.0129, 0.7223], ["O", 0.5246, 0.4198, 0.6464], ["O", 0.1797, 0.3394, 0.1371], ["Nb", 0.4794, 0.6815, 0.4014], ["O", 0.6899, 0.2922, 0.8985], ["O", 0.7973, 0.1714, 0.196], ["Si", 0.7736, 0.5611, 0.8801], ["O", 0.0701, 0.3896, 0.9535], ["O", 0.5294, 0.7666, 0.2722], ["O", 0.2703, 0.9112, 0.5072], ["O", 0.1279, 0.0127, 0.1173], ["O", 0.7278, 0.4754, 0.4867], ["O", 0.8075, 0.6828, 0.8228], ["Nb", 0.2274, 0.2594, 0.4569], ["O", 0.3382, 0.8054, 0.8376], ["O", 0.2314, 0.7662, 0.0384], ["O", 0.5541, 0.7953, 0.491], ["O", 0.3377, 0.9425, 0.2719], ["O", 0.68, 0.0375, 0.6032], ["Si", 0.156, 0.698, 0.1281], ["Si", 0.4551, 0.4305, 0.5339], ["Si", 0.332, 0.1494, 0.0059], ["O", 0.2993, 0.0195, 0.9559], ["O", 0.1414, 0.9823, 0.3381], ["Nb", 0.3448, 0.8622, 0.9636], ["O", 0.5056, 0.004, 0.8636], ["O", 0.8448, 0.5093, 0.2066], ["Nb", 0.6178, 0.3523, 0.7507], ["O", 0.5688, 0.8662, 0.6856], ["Nb", 0.9104, 0.3344, 0.9379], ["O", 0.9215, 0.9764, 0.279], ["Nb", 0.5967, 0.1575, 0.9187], ["O", 0.1705, 0.9685, 0.6882], ["O", 0.0168, 0.6716, 0.0912], ["Nb", 0.8193, 0.1423, 0.7039], ["O", 0.9817, 0.7866, 0.722], ["O", 0.3325, 0.1396, 0.1331], ["O", 0.9366, 0.4164, 0.5422], ["O", 0.7041, 0.955, 0.197], ["O", 0.8723, 0.4685, 0.8676], ["O", 0.9015, 0.6213, 0.455], ["Si", 0.9353, 0.2873, 0.4905], ["O", 0.9125, 0.7329, 0.2822], ["O", 0.0679, 0.2655, 0.4648], ["O", 0.8935, 0.1921, 0.5775], ["Si", 0.763, 0.0571, 0.1237], ["Si", 0.6347, 0.4497, 0.3866], ["Nb", 0.2467, 0.0549, 0.2396], ["O", 0.3312, 0.723, 0.3771], ["O", 0.1589, 0.7777, 0.2336], ["O", 0.6685, 0.09, 0.0344], ["O", 0.9937, 0.3571, 0.2409], ["O", 0.2273, 0.402, 0.3556]]}, "run_times": ["r²SCAN and HSE06 on the channel's crystal in our DFT code (8 atoms): 8 s on 16 vCPUs (Intel Xeon).", "melt and quench of the insulator on the channel with PET-MAD, 10 runs (279 atoms): 1,383 to 2,145 s each on 16 vCPUs (AMD EPYC).", "r²SCAN relaxation of the stack in our DFT code, 10 runs (375 atoms): 219 to 672 s each on 16 vCPUs (AMD EPYC, Intel Xeon).", "melt, quench and vibrations of the glass with PET-MAD, on its energy's gradient, 6 runs (99 atoms): 3,130 to 3,443 s each on 4 vCPUs (AMD EPYC).", "r²SCAN relaxation of the glass in our DFT code, 6 runs (99 atoms): 164 to 548 s each on 16 vCPUs (AMD EPYC, Intel Xeon).", "levels of the glass in our DFT code, once with HSE06 and twice with dielectric-dependent PBE0, 6 runs (99 atoms): 202 to 544 s each on 16 vCPUs (AMD EPYC, Intel Xeon)."]}